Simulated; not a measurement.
{"material": "amorphous SiO₂/largely crystalline HfO₂ with an oxide layer of 50% Ce and 50% Gd, at 10.9×10¹⁴ cations/cm²", "family": "thinner and thicker dipole layers between amorphous silica and largely crystalline hafnia", "design": {"dopant": "Ce", "codopant": "Gd", "share": 50, "cations": 12}, "added_cations_1e14_per_cm2": {"Ce": 5.44, "Gd": 5.44}, "method": "Learned potentials made this structure. NEP89 quenched the two films, and PET-MAD relaxed them, and then, with every mass set to 25 u, melted the middle of the stack at 5000 K, held it at 3200 K for 4.5 ps, cooled it to 1400 K in 9 ps and then to 100 K, and relaxed it. r²SCAN in VASP at 420 eV (PAW, Γ point, dipole correction) then relaxed it for up to 12 steps, towards 0.12 eV/Å. Atoms tagged 0 stayed where the potentials put them, and those tagged 2 moved as one body. A threshold shift is the vacuum step of a blank, which is the same stack with a layer of HfO₂, less this stack's. The learned potential is poor for open 4f shells, so it melted Y in place of Gd, and only the DFT relaxation tells the two apart. There Gd is trivalent, with its 4f electrons held in the core, so their levels are left out of the gap. Our DFT code has no PAW file of Eu, Gd or Yb with 4f in the core, so VASP calculated these cells. The undoped ones are our DFT code's. The blank's layer has as many cations as this one. What HSE06 adds to the blank is taken from a blank with eight. No cell was tested for whether bonds still join the silica to the hafnia.", "check_against_measurements": "At this dose the method failed its check. With La, Al and Y, mean shifts from the blank were 0.37 V off, where predicting no shift gives 0.29, though the three came out in the measured order. From the stack with no layer, which wasn't the check's zero, they were 0.20 V off. The measured values were interpolated or scaled from other doses, and the other elements and quantities are unchecked at this one. No measured shift was compared for Ce. Measured with Gd alone, in other stacks: about −0.35 V from a cap of unknown dose, though +0.11 V without the gate's silicon overlayer (Caraveo-Frescas et al., Applied Physics Letters, 2012).", "limits": "There is no silicon channel, gate metal or fixed charge, and the layer was put at the interface by hand. The potentials have no explicit long-range electrostatics. PET-MAD's energies favour large dipoles more than r²SCAN's do, so it probably exaggerates differences between layers. The slab's free faces can set its gap. The melt's height is fixed by an assumed volume for each oxide, which the added thickness mostly repeats.", "note": "This is one small glass. Its step scatters from glass to glass by 0.6 to 1.2 V, depending on the layer, so only the mean of many is a prediction. A state's shares are of its weight inside VASP's PAW spheres, and another division would give other shares.", "zero_of_the_shifts": "The blank only adds HfO₂ to HfO₂, which should shift nothing, yet its vacuum step lies 0.41 ± 0.05 V from that of the stack with no layer, for an unknown cause. So the zero of these shifts is unsure by about that much, and those from the blank were mostly more negative than the measured ones.", "threshold_shift_of_all_cells_V": {"mean": -0.702, "standard_error": 0.07, "cells": 125, "mean_from_the_stack_with_no_layer": -0.285}, "r2SCAN": {"vacuum_step_hafnia_less_silica_eV": -1.178, "slab_gap_eV": 1.694, "highest_filled_state_shares": {"Si": 0.0, "O": 0.94, "Hf": 0.06, "Gd": 0.0, "Ce": 0.0}, "lowest_empty_state_shares": {"Si": 0.0, "O": 0.0, "Hf": 0.0, "Gd": 0.0, "Ce": 1.0}, "threshold_shift_V": -1.05, "largest_force_left_eV_per_angstrom": 0.435, "dopants": {"Ce": {"effective_coordination_number": 4.64, "oxygen_bond_angstrom": 2.222, "share_of_its_oxygens_on_Si": 0.27, "share_of_its_oxygens_on_Hf": 0.57}, "Gd": {"effective_coordination_number": 5.43, "oxygen_bond_angstrom": 2.313, "share_of_its_oxygens_on_Si": 0.52, "share_of_its_oxygens_on_Hf": 0.32}}, "Si_O_Si_bridges": 39, "oxygens_on_one_Si": 18, "O_O_bonds": 0}, "structure_from_the_learned_potentials": {"cell_angstrom": [10.5, 10.5, 31.0], "elements": "Si O O O O O O Si O Si O O Si O Si Si O O O O O O O Si O Si Si Si O Si O O Si O Si O O O Si Si O O O O O O Si Si O O O O O O Si Si O O O O O Si Si O O O O Si O Si O Si O Hf Hf O Hf Hf Hf O O Hf Hf O O Hf Hf O Hf O O O O O O O Hf O Hf Hf O O O Hf O O O O O O Hf O O Hf O O O Hf O O O Hf O O O Hf O Hf O O O O O O O Hf Hf O Hf Hf O O O O O O Gd O O O O Ce O O Ce Ce O O Gd O Gd Ce Gd O Gd O Ce O O O Gd O Ce O O O O", "tags": "000101010101000101100110101010011100000101101001111000110010110010111110122221212221221211212122211112212211221111111222222112211121212112212111111111111111111111111111111111111", "positions_angstrom": [[4.192, 7.309, 6.32], [10.113, 2.678, 6.996], [5.676, 0.878, 5.198], [4.147, 5.118, 12.272], [7.445, 2.252, 6.704], [3.349, 10.083, 11.14], [2.158, 2.069, 6.474], [4.958, 10.1, 10.745], [2.629, 6.923, 6.092], [0.922, 2.621, 12.412], [1.363, 6.406, 8.421], [2.262, 5.264, 10.575], [7.486, 5.762, 8.654], [6.693, 7.176, 8.541], [5.198, 10.013, 6.017], [8.454, 9.438, 10.45], [8.448, 8.192, 6.454], [7.758, 5.042, 10.093], [7.471, 7.574, 15.009], [10.499, 6.681, 6.053], [5.989, 3.708, 5.33], [3.879, 3.357, 10.096], [10.027, 9.219, 10.845], [3.377, 1.341, 7.27], [4.823, 8.332, 17.331], [1.363, 6.176, 6.793], [8.821, 1.044, 12.562], [5.959, 2.256, 6.08], [6.616, 2.712, 14.646], [1.162, 3.162, 7.156], [6.44, 9.789, 7.038], [3.447, 2.113, 19.004], [1.544, 6.56, 9.98], [10.414, 1.327, 12.748], [8.837, 1.728, 7.301], [5.156, 6.067, 5.961], [8.263, 9.516, 8.856], [6.666, 4.734, 7.7], [5.213, 7.354, 9.158], [2.045, 2.528, 19.803], [4.788, 8.552, 5.414], [5.662, 2.682, 12.154], [4.763, 5.926, 9.845], [4.737, 2.256, 7.18], [7.26, 4.773, 13.121], [1.644, 3.34, 8.712], [6.424, 5.077, 6.106], [6.822, 3.196, 13.117], [5.561, 10.268, 12.251], [0.093, 4.006, 12.351], [8.173, 2.554, 12.366], [8.926, 6.031, 7.971], [8.643, 1.626, 8.908], [3.774, 10.405, 6.686], [3.926, 6.365, 13.318], [0.011, 8.106, 11.902], [4.245, 7.67, 7.918], [7.83, 5.786, 5.606], [5.189, 8.603, 10.145], [1.404, 4.589, 6.47], [1.412, 8.63, 12.5], [2.797, 8.658, 11.658], [8.938, 6.659, 6.46], [8.978, 0.225, 6.688], [1.895, 2.698, 13.716], [2.813, 1.052, 8.768], [9.582, 7.529, 13.068], [2.54, 2.424, 9.704], [1.738, 2.167, 11.074], [3.834, 4.891, 10.696], [8.234, 0.453, 11.134], [8.029, 9.513, 7.246], [0.404, 5.077, 17.667], [9.54, 1.496, 25.375], [4.292, 9.329, 24.274], [0.793, 7.89, 25.799], [6.041, 1.494, 25.376], [10.17, 10.103, 17.784], [9.54, 6.745, 25.374], [4.21, 9.508, 22.168], [2.542, 8.212, 23.982], [7.79, 9.332, 24.278], [2.541, 6.742, 25.371], [6.061, 6.768, 19.348], [0.788, 5.449, 25.741], [0.791, 4.078, 24.273], [9.356, 5.133, 21.419], [7.786, 5.452, 25.748], [4.042, 7.698, 19.604], [0.766, 9.226, 22.084], [7.792, 2.644, 25.801], [8.867, 4.427, 19.567], [6.041, 2.964, 23.986], [6.018, 4.385, 20.02], [7.792, 7.893, 25.802], [4.29, 7.89, 25.8], [7.79, 4.082, 24.276], [9.616, 9.503, 19.693], [9.834, 3.312, 17.83], [4.623, 3.12, 20.444], [7.983, 6.768, 21.544], [2.541, 2.962, 23.981], [4.289, 2.641, 25.8], [0.941, 6.648, 18.696], [7.786, 0.202, 25.75], [9.529, 0.243, 23.79], [0.212, 8.033, 17.533], [4.443, 6.687, 21.414], [0.793, 2.64, 25.799], [2.536, 0.238, 23.789], [2.605, 5.456, 21.688], [2.915, 6.789, 18.173], [2.735, 4.516, 16.235], [2.444, 10.18, 21.542], [1.601, 0.197, 17.445], [0.241, 2.813, 16.057], [9.115, 1.356, 17.668], [0.792, 9.328, 24.273], [9.54, 8.216, 23.986], [6.036, 0.241, 23.79], [0.788, 0.199, 25.743], [4.291, 4.079, 24.273], [2.538, 5.488, 23.788], [0.61, 2.491, 19.187], [5.653, 1.713, 21.164], [6.041, 6.742, 25.375], [6.035, 5.491, 23.788], [6.245, 5.759, 21.642], [7.943, 9.391, 22.146], [10.182, 6.744, 20.378], [4.291, 0.199, 25.746], [5.807, 9.236, 19.591], [6.042, 8.215, 23.986], [4.321, 4.217, 22.127], [9.529, 5.492, 23.789], [6.692, 8.284, 17.984], [7.18, 5.141, 18.466], [9.541, 2.966, 23.986], [2.541, 1.493, 25.373], [9.523, 8.47, 21.29], [4.291, 5.448, 25.744], [3.903, 7.788, 12.49], [7.68, 4.282, 22.167], [0.748, 4.605, 22.076], [0.179, 6.743, 10.892], [7.999, 3.865, 17.084], [6.986, 2.208, 10.132], [2.609, 6.263, 14.26], [2.621, 4.043, 20.2], [2.438, 7.858, 10.278], [8.25, 0.14, 13.745], [3.853, 0.255, 17.578], [5.53, 0.729, 9.79], [5.166, 6.424, 14.356], [7.372, 0.967, 16.164], [6.158, 10.258, 21.419], [3.493, 1.398, 15.925], [9.498, 5.629, 15.042], [3.972, 6.306, 16.287], [5.838, 10.366, 14.988], [9.019, 5.426, 11.942], [4.411, 1.132, 13.821], [6.82, 8.921, 13.38], [7.621, 8.399, 11.334], [1.316, 0.936, 15.237], [5.769, 5.277, 16.939], [1.145, 4.568, 15.128], [5.915, 0.937, 17.616], [7.988, 6.722, 17.537], [2.188, 6.946, 20.476], [9.524, 7.888, 15.56], [3.048, 9.49, 19.748], [7.314, 5.434, 15.327], [2.834, 0.006, 13.861], [2.214, 1.594, 21.136], [8.104, 9.447, 17.152], [10.232, 9.982, 15.697]]}, "structure_after_r2SCAN": {"cell_angstrom": [10.5, 10.5, 31.0], "elements": "Si O O O O O O Si O Si O O Si O Si Si O O O O O O O Si O Si Si Si O Si O O Si O Si O O O Si Si O O O O O O Si Si O O O O O O Si Si O O O O O Si Si O O O O Si O Si O Si O Hf Hf O Hf Hf Hf O O Hf Hf O O Hf Hf O Hf O O O O O O O Hf O Hf Hf O O O Hf O O O O O O Hf O O Hf O O O Hf O O O Hf O O O Hf O Hf O O O O O O O Hf Hf O Hf Hf O O O O O O Gd O O O O Ce O O Ce Ce O O Gd O Gd Ce Gd O Gd O Ce O O O Gd O Ce O O O O", "tags": "000101010101000101100110101010011100000101101001111000110010110010111110122221212221221211212122211112212211221111111222222112211121212112212111111111111111111111111111111111111", "positions_angstrom": [[4.192, 7.309, 6.32], [10.113, 2.678, 6.996], [5.676, 0.878, 5.198], [4.222, 5.075, 12.233], [7.445, 2.252, 6.704], [3.377, 10.16, 11.195], [2.158, 2.069, 6.474], [4.993, 10.051, 10.808], [2.629, 6.923, 6.092], [1.058, 2.397, 12.373], [1.363, 6.406, 8.421], [2.295, 5.399, 10.592], [7.486, 5.762, 8.654], [6.693, 7.176, 8.541], [5.198, 10.013, 6.017], [8.411, 9.482, 10.45], [8.448, 8.192, 6.454], [7.79, 4.992, 10.07], [7.556, 7.48, 15.318], [10.499, 6.681, 6.053], [5.989, 3.708, 5.33], [3.838, 3.36, 10.112], [9.984, 9.244, 10.831], [3.377, 1.341, 7.27], [5.092, 8.058, 17.193], [1.363, 6.176, 6.793], [8.841, 1.038, 12.55], [5.959, 2.256, 6.08], [6.745, 2.716, 14.589], [1.162, 3.162, 7.156], [6.44, 9.789, 7.038], [3.703, 1.699, 18.726], [1.52, 6.657, 9.972], [10.462, 1.2, 12.734], [8.837, 1.728, 7.301], [5.156, 6.067, 5.961], [8.263, 9.516, 8.856], [6.666, 4.734, 7.7], [5.213, 7.354, 9.158], [2.36, 2.172, 19.558], [4.788, 8.552, 5.414], [5.757, 2.533, 12.099], [4.781, 5.908, 9.804], [4.737, 2.256, 7.18], [7.21, 4.744, 12.983], [1.644, 3.34, 8.712], [6.424, 5.077, 6.106], [6.874, 3.148, 13.042], [5.604, 10.112, 12.329], [0.383, 3.862, 12.448], [8.323, 2.616, 12.374], [8.926, 6.031, 7.971], [8.643, 1.626, 8.908], [3.774, 10.405, 6.686], [4.029, 6.425, 13.157], [-0.063, 8.135, 11.899], [4.245, 7.67, 7.918], [7.83, 5.786, 5.606], [5.154, 8.582, 10.156], [1.404, 4.589, 6.47], [1.332, 8.7, 12.512], [2.701, 8.756, 11.627], [8.938, 6.659, 6.46], [8.978, 0.225, 6.688], [2.202, 2.316, 13.534], [2.813, 1.052, 8.768], [9.476, 7.601, 13.069], [2.54, 2.402, 9.676], [1.69, 2.001, 10.957], [3.834, 4.91, 10.665], [8.218, 0.504, 11.126], [8.029, 9.513, 7.246], [0.771, 4.873, 17.251], [10.021, 1.036, 25.004], [4.773, 8.87, 23.903], [1.274, 7.431, 25.428], [6.522, 1.035, 25.005], [10.45, 9.864, 17.685], [10.021, 6.286, 25.003], [4.696, 9.026, 21.79], [3.023, 7.753, 23.611], [8.271, 8.873, 23.907], [3.022, 6.283, 25.0], [6.469, 6.397, 19.018], [1.269, 4.99, 25.37], [1.272, 3.619, 23.902], [9.827, 4.755, 21.143], [8.267, 4.992, 25.377], [4.478, 7.406, 19.359], [1.29, 8.811, 21.762], [8.273, 2.185, 25.43], [9.308, 4.138, 19.252], [6.522, 2.505, 23.615], [6.506, 3.901, 19.714], [8.273, 7.434, 25.431], [4.771, 7.431, 25.429], [8.27, 3.622, 23.905], [10.053, 9.266, 19.583], [10.202, 3.087, 17.566], [5.002, 2.702, 20.032], [8.401, 6.308, 21.26], [3.022, 2.503, 23.61], [4.77, 2.182, 25.429], [1.333, 6.344, 18.46], [8.267, -0.257, 25.379], [10.01, -0.216, 23.42], [0.587, 7.818, 17.446], [4.913, 6.25, 21.072], [1.274, 2.181, 25.428], [3.017, -0.221, 23.418], [3.099, 5.082, 21.361], [3.281, 6.447, 17.963], [3.213, 4.193, 15.848], [2.923, 9.86, 21.251], [1.842, -0.071, 17.274], [0.48, 2.592, 15.764], [9.442, 1.162, 17.514], [1.272, 8.869, 23.902], [10.021, 7.757, 23.615], [6.517, -0.218, 23.419], [1.269, -0.26, 25.372], [4.772, 3.62, 23.902], [3.018, 5.028, 23.418], [0.958, 2.338, 18.902], [5.401, 1.129, 21.003], [6.522, 6.283, 25.004], [6.516, 5.032, 23.417], [6.672, 5.275, 21.346], [8.332, 8.929, 21.816], [10.605, 6.407, 20.12], [4.772, -0.26, 25.375], [6.235, 8.843, 19.304], [6.523, 7.756, 23.616], [4.82, 3.808, 21.756], [10.01, 5.032, 23.418], [7.074, 7.839, 17.56], [7.624, 4.835, 18.279], [10.022, 2.507, 23.615], [3.022, 1.034, 25.002], [9.99, 8.095, 21.074], [4.772, 4.989, 25.374], [3.778, 7.736, 12.268], [8.177, 3.81, 21.818], [1.226, 4.21, 21.724], [0.161, 6.744, 10.937], [8.312, 3.564, 16.837], [6.923, 2.32, 9.997], [2.792, 6.204, 14.201], [3.086, 3.65, 19.91], [2.262, 8.056, 10.207], [8.236, 0.19, 13.761], [4.186, -0.07, 17.328], [5.577, 0.674, 9.851], [5.371, 6.7, 14.029], [7.575, 0.903, 16.204], [6.613, 9.923, 21.035], [3.685, 1.278, 15.828], [9.659, 5.372, 14.53], [4.282, 6.141, 16.047], [5.961, 10.292, 15.217], [9.187, 5.227, 12.029], [4.511, 1.006, 13.791], [6.904, 8.697, 13.467], [7.576, 8.446, 11.328], [1.484, 0.615, 15.108], [6.154, 5.145, 16.719], [1.527, 4.278, 14.878], [6.154, 1.001, 17.718], [8.548, 6.362, 17.347], [2.618, 6.604, 20.233], [9.763, 7.588, 15.563], [3.47, 9.187, 19.435], [7.611, 5.124, 15.183], [3.136, -0.436, 13.989], [2.353, 1.194, 20.843], [8.376, 9.293, 17.238], [10.373, 9.687, 15.598]]}, "run_times": ["melt and quench of 2 cells with the learned potential PET-MAD, 64 runs (177 atoms): 2,506 to 5,642 s each on 4 vCPUs (AMD EPYC, Intel Xeon).", "r²SCAN relaxation in VASP, 128 runs (177 atoms): 2,319 to 20,330 s each on 16 vCPUs (AMD EPYC, Intel Xeon).", "HSE06 single point in VASP, 4 runs (177 atoms): 1,984 to 5,320 s each on 16 vCPUs (AMD EPYC)."]}